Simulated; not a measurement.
{"film": "silicon-rich hydrogenated amorphous silicon nitride (SiN:H) with 13% H", "guest": "In", "charge": "+1", "method": "Plane-wave PAW DFT in our DFT code, at Γ, in fixed periodic cells with one added atom of the guest. Many starts were proposed by a learned potential, and r²SCAN found every structure here, with a cutoff of 330 eV, coarse grids and a held total spin. Energies are single points at those structures, with a free spin and the program's search for lower electronic states, in r²SCAN, r²SCAN+rVV10 and PBEsol at 570 eV, and in HSE06 and DD-PBE0 at 510 eV. (The cutoffs are smooth, and the program's warnings quote their upper ends, 10% higher.) Another method may prefer another site, spin or path than r²SCAN's. DD-PBE0 is PBE0 with 1/ε∞ of exact exchange, here 0.25. A full shell with a wide gap was tested for a magnetic state only in r²SCAN. There is no spin–orbit coupling, and no thermal or zero-point term. A cell's highest filled and lowest empty Kohn–Sham levels are given where they lie at the guest, shifted for its images, which can put them outside the gap.", "cells": "The film is modelled by 5 periodic cells, with no surface, which were chosen from 12 for a low energy and a wide gap. Each was built from chosen groups, with no dangling bond, by Wooten, Winer and Weaire's bond switching on our own rough springs, at a chosen 2.6 g/cm³, so its chemistry is assumed, and a deposited film has more defects. The learned potential PET-MAD-S 1.6 then relaxed each, with or without a brief anneal, and kept whichever of 50 or more local disturbances lowered it, and r²SCAN+rVV10 relaxed it to zero stress. This record uses 2 of them.", "check_against_measurements": "This film and charge haven't been checked. In the method's main check, which it missed, singly charged ions' barriers in SiO₂ and As₂Se₃ were about a quarter too low. Six looser comparisons were from 56% too low to 31% too high, and four disputed or doubtful measurements were missed by factors of 2 to 9.", "known_errors": "Cells' barriers scatter by a median 21% of their mean. A missed chain leaves a barrier too high, and a missed site too low. Searched twice as hard from another seed, 11 barriers under 2.8 eV moved by a mean of 7% (37% at worst). Higher ones are usually too high: 11 moved by a mean of 12% (39% at worst), mostly downwards. The RPA, at r²SCAN's structures, differed from 113 full shells' barriers by a mean of 4%, and VASP's r²SCAN from 14 barriers by 1%. In cells four times as large, 9 barriers at charge +1 moved by a mean of 1.4%, and 3 other saddles weren't found again. Real films have rarer and deeper traps, and other defects, than a few small cells do.", "film_alone": {"atoms_in_a_cell": {"Si": 52, "N": 56, "H": 16}, "density_g_per_cm3": 2.63, "r²SCAN_permittivity_at_Γ_as_a_median_of_three_cells": {"static": 7.06, "optical": 4.07}, "gap_at_Γ_eV": {"r²SCAN": 2.62, "r²SCAN+rVV10": 2.59, "PBEsol": 2.21, "HSE06": 3.29, "DD-PBE0": 4.03}, "flaws_summed_over_these_cells": {"Si with 3 bonds": 2}}, "definitions": "A cell's barrier is the highest top on the lowest chain of hops found that takes the guest from its lowest site to a site at least 10 Å away, and counts from the lowest site. The search, in r²SCAN, pulled the guest from the low sites in many directions, ran elastic bands between some of them, converged the saddles that mattered, and relaxed to both sides of each. The other methods were run only at the first site and r²SCAN's one or two highest tops, so they can miss their own highest. It's that atom's own barrier, with no field and no other defect. The charge is the whole cell's, and the barrier has no correction for its images. The film's strain energy is that of its atoms as they stand, with the guest taken away, over the untouched film. Its lasting change compares the last site with the first, each emptied and relaxed. Two of the film's atoms count as bonded up to 0.33 Å over their covalent radii's sum, unless both are Si, Ge, B or P and they share two or more N, O or C neighbours. A bond is listed as broken or made only if their distance also changes by over 0.5 Å, and a metal's contacts with metals, Si or Ge aren't listed.", "this_charge's_mean_energy_over_the_stablest_at_mid-gap_eV": {"r²SCAN": 0.0, "HSE06": 0.0}, "mean_barrier_eV": {"r²SCAN": 3.31, "r²SCAN+rVV10": 3.31, "PBEsol": 2.94, "HSE06": 3.33, "DD-PBE0": 3.34}, "methods_spread_percent_of_r²SCAN's": 12, "methods_agree_on_the_cells'_order": true, "rates": {"about": "log₁₀ of the rate a second of such a move, from each method's mean barrier, with an assumed prefactor of 10¹³ a second, no field, and the film and the charge unchanged. An error of 0.2 eV is 1.5 powers of ten at 400 °C.", "100 °C": {"r²SCAN": -31.7, "r²SCAN+rVV10": -31.7, "PBEsol": -26.7, "HSE06": -32.0, "DD-PBE0": -32.1, "r²SCAN's_slowest_and_fastest_cells": [-47.7, -15.9]}, "400 °C": {"r²SCAN": -11.8, "r²SCAN+rVV10": -11.8, "PBEsol": -9.0, "HSE06": -11.9, "DD-PBE0": -12.0, "r²SCAN's_slowest_and_fastest_cells": [-20.6, -3.0]}}, "by_cell": {"cell 1": {"search": "122 pulls and 5 bands met 32 sites and 7 converged saddles, in 4,477 force calls, of which the last 3,757 gained little or nothing.", "barrier_eV": {"r²SCAN": 2.14, "r²SCAN+rVV10": 2.12, "PBEsol": 1.73, "HSE06": 2.11, "DD-PBE0": 2.12}, "r²SCAN": {"lowest_site": {"film's_bonds_changed": "none", "neighbours_Å": "none (the nearest is H at 2.48)", "cell's_moment_μB": 0, "film's_strain_energy_eV": 0.17, "atoms_within_3.6_Å_of_the_guest_xyz": "H -1.61 0.75 1.73; H -1.67 -1.64 0.86; N 0.56 -2.07 2.11; H -0.84 1.59 -2.44; N 0.69 0.56 2.92; N 0.82 -3.01 -0.64; N 2.12 2.55 -0.29; Si -1.07 -2.59 1.85; Si -0.95 1.13 3.03; Si 1.61 -2.83 0.92; N -1.73 -2.53 -1.52; N 3.10 0.73 1.47; N 2.99 -1.84 0.67"}, "highest_top": {"distance_from_the_lowest_site_Å": 9.1, "film's_bonds_changed_since_then": "none", "neighbours_Å": "H 2.18, N 2.51, N 2.62, N 2.67", "cell's_moment_μB": 0, "highest_filled_level": {"over_the_film's_valence_edge_eV": -0.26, "share_on_the_guest": 0.38}, "film's_strain_energy_eV": 0.73, "atoms_within_3.6_Å_of_the_guest_xyz": "H -2.11 -0.22 0.51; N 1.67 1.13 1.49; N 0.65 -2.32 -1.05; N -1.58 -0.91 -1.96; N -1.26 2.06 1.33; Si -2.69 -0.16 -0.86; N 2.80 -0.78 -0.29; Si 0.45 2.49 1.60; Si 2.85 0.93 0.09; Si 1.97 -1.44 -1.74; H -1.58 1.52 2.13; Si -1.04 -2.48 -1.47; N -2.76 1.53 -1.12; N 2.53 1.56 -1.58; N -1.78 -2.86 0.02; N 0.26 0.89 -3.31; Si 1.89 0.47 -2.83; Si 1.93 0.05 2.88"}, "hops": [{"top_eV": 0.88, "neighbours_at_the_top_Å": "H 2.15, N 2.58, N 2.69", "next_site_eV": 0.03, "neighbours_there_Å": "H 2.33", "guest_moves_Å": 5.8, "film's_largest_move_Å": 1.4, "lesser_sites_passed": 2}, {"top_eV": 2.14, "neighbours_at_the_top_Å": "H 2.18, N 2.51, N 2.62, N 2.67", "next_site_eV": 1.59, "neighbours_there_Å": "N 2.38, N 2.58, Si 2.87, Si 2.88, Si 3.06", "guest_moves_Å": 5.3, "film's_largest_move_Å": 1.2}], "film's_bonds_changed_at_the_end": "none", "lasting_change_in_the_film_eV": 0.0}}, "cell 2": {"search": "8 paths that a learned potential proposed, 409 pulls and 12 bands met 120 sites and 42 converged saddles, in 18,795 force calls, of which the last 9,478 gained little or nothing.", "barrier_eV": {"r²SCAN": 4.49, "r²SCAN+rVV10": 4.51, "PBEsol": 4.16, "HSE06": 4.54, "DD-PBE0": 4.55}, "r²SCAN": {"lowest_site": {"film's_bonds_changed": "none", "neighbours_Å": "none (the nearest is H at 2.41)", "cell's_moment_μB": 0, "film's_strain_energy_eV": 0.31, "atoms_within_3.6_Å_of_the_guest_xyz": "H 2.26 0.05 -0.85; H 1.14 -1.72 1.31; H -1.27 -1.80 1.45; H -0.85 1.09 2.31; N 0.08 1.04 2.72; N -1.82 -1.44 -1.79; H -0.87 2.31 -1.64; H 1.88 2.46 0.45; N 1.05 2.87 0.87; N -0.03 2.89 -1.60; Si 2.81 -0.27 -2.20; N 0.23 -0.62 -3.54"}, "highest_top": {"distance_from_the_lowest_site_Å": 9.0, "film's_bonds_changed_since_then": {"broken": {"Si–N": 1}}, "neighbours_Å": "H 2.18, N 2.20, N 2.42, N 2.48, Si 2.67", "cell's_moment_μB": 0.0, "guest's_Hirshfeld_moment_μB": 0.17, "lowest_empty_level": {"over_the_film's_valence_edge_eV": 0.44, "share_on_the_guest": 0.3}, "film's_strain_energy_eV": 2.88, "atoms_within_3.6_Å_of_the_guest_xyz": "H -0.89 -1.34 -1.48; N 0.52 0.57 2.06; N -0.25 2.40 0.13; N 0.70 -2.11 1.10; Si -2.35 -0.18 1.26; Si -0.20 -0.60 -2.60; Si 0.86 2.09 1.46; N -2.18 -1.63 0.31; Si 1.36 -0.88 2.24; Si 0.16 2.35 -1.60; Si -0.86 -2.70 0.65; N -0.52 1.12 -2.65; N 2.44 2.03 0.83; N 1.83 2.09 -1.79; N -3.42 0.90 0.45; N 3.03 -0.55 1.81"}, "hops": [{"top_eV": 3.42, "neighbours_at_the_top_Å": "N 2.16, H 2.29, Si 2.37, Si 2.38, N 2.41, Si 2.62", "next_site_eV": 0.47, "neighbours_there_Å": "N 2.68", "guest_moves_Å": 7.0, "film's_largest_move_Å": 0.6, "lesser_sites_passed": 1}, {"top_eV": 3.0, "neighbours_at_the_top_Å": "H 1.81, H 1.94, N 2.41, Si 2.44", "next_site_eV": 1.21, "neighbours_there_Å": "H 1.71, H 1.97, Si 2.60, N 2.67", "guest_moves_Å": 1.8, "film's_largest_move_Å": 3.0, "lesser_sites_passed": 2}, {"top_eV": 3.15, "neighbours_at_the_top_Å": "H 1.81, H 1.95, N 2.39, Si 2.45", "next_site_eV": 0.62, "neighbours_there_Å": "N 2.68", "guest_moves_Å": 1.9, "film's_largest_move_Å": 3.0, "lesser_sites_passed": 3}, {"top_eV": 2.82, "neighbours_at_the_top_Å": "H 2.13, N 2.24, N 2.50, N 2.56, Si 2.56", "next_site_eV": 1.25, "neighbours_there_Å": "N 2.62, N 2.69, N 2.72", "guest_moves_Å": 5.7, "film's_largest_move_Å": 1.8, "lesser_sites_passed": 1}, {"top_eV": 4.49, "neighbours_at_the_top_Å": "H 2.18, N 2.20, N 2.42, N 2.48, Si 2.67", "next_site_eV": 3.9, "neighbours_there_Å": "H 1.94, N 2.15, N 2.19, Si 2.37, N 2.65", "guest_moves_Å": 2.8, "film's_largest_move_Å": 0.8}, {"top_eV": 4.3, "neighbours_at_the_top_Å": "N 2.02, N 2.12, Si 2.25", "next_site_eV": 2.28, "neighbours_there_Å": "N 2.16, N 2.56, N 2.72, Si 2.82, Si 2.86, Si 3.01, Si 3.05", "guest_moves_Å": 3.4, "film's_largest_move_Å": 0.4}], "film's_bonds_changed_at_the_end": {"broken": {"Si–N": 1}}, "lasting_change_in_the_film_eV": 0.0}}}, "doubts": ["Some of these results are doubtful; see the notes after them."], "notes_on_the_results": {"doubts": ["At the highest top in cell 2, the state in r²SCAN, r²SCAN+rVV10, HSE06 and DD-PBE0 has opposite spins on different atoms, but the structure was found without spin.", "In cell 2 a clearly lower chain also goes 10 Å, but was followed only as far as a shallow site, so the barrier may be too high."]}, "run_times": ["further relaxations at one charge, in r²SCAN at the searches' cutoff, in our DFT code, 2 runs (125 atoms): 1,133 to 1,345 s each on 8 vCPUs (AMD EPYC 9755, Intel Xeon).", "a stretch of the search for hops, in r²SCAN at the searches' cutoff, in our DFT code, 4 runs (125 atoms): 905 to 7,547 s each on 16 vCPUs (AMD EPYC, Intel Xeon).", "single points in r²SCAN, with the search for lower states, in our DFT code, 5 runs (124 to 125 atoms): 136 to 598 s each on 8 vCPUs (AMD EPYC, AMD EPYC 9755, Intel Xeon).", "single points in r²SCAN, then r²SCAN+rVV10, then PBEsol, with the search for lower states, in our DFT code, 5 runs (125 atoms): 63 to 543 s each on 8 vCPUs (AMD EPYC, AMD EPYC 9755, Intel Xeon).", "single points in HSE06, then DD-PBE0, with the search for lower states, in our DFT code, 5 runs (125 atoms): 14 to 60 s each on one H100.", "relaxations of the film with the guest taken out, in r²SCAN at the searches' cutoff, in our DFT code, 2 runs (124 atoms): 411 to 495 s each on 4 vCPUs (Intel Xeon).", "searches for saddles and their ends with a learned potential, and not DFT, 2 runs (125 atoms): 279 to 368 s each on one shared H100.", "saddles from proposed paths, in r²SCAN at the searches' cutoff, in our DFT code (125 atoms): 5,300 s on 8 vCPUs (Intel Xeon).", "a stretch of the search for hops, in r²SCAN at the searches' cutoff, in our DFT code (125 atoms): 948 s on one H100.", "bands that could complete a lower chain, in r²SCAN at the searches' cutoff, in our DFT code (125 atoms): 26 s on one H100."]}